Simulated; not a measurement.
{"reaction": "[Ge(OMe)2]2 → 2 Ge(OMe)2", "what": "Splitting the dimer of dimethoxogermanium, in the gas", "ligands": {"OMe": "methoxo"}, "about": "Each species is calculated as one uncharged molecule in vacuum, in its lowest form found, whatever its form in a real solid, liquid or vapour. Molecules are chosen to fill series, and some have never been made.", "series": ["Splitting the dimer of M(OMe)2, in the gas", "Splitting the dimer of GeZ2, in the gas"], "method": {"program": "The DFT code, in Gaussian basis sets, with all electrons and scalar relativity (X2C).", "structures": "Shapes, conformers and spins were searched with the learned potential OrbMol-v2. The lowest few of each spin were then relaxed in PBE0-D3(BJ), which also gave the harmonic vibrations. That used x2c-TZVPPall on C and H, and the energies' basis on other atoms.", "energies": "Single points on those structures, each with a search for lower electronic states, in x2c-TZVPPall (quadruple zeta from K on) with added diffuse functions, and with no counterpoise correction. Open shells are unrestricted, and so is a singlet where that lowers it. Each species has the spin that is lowest in ωB97M-V, which is the main method. ωB97M(2) is a double hybrid.", "CCSD(T)": "On restricted Hartree–Fock orbitals, in x2c-TZVPPall, plus MP2's change on going to x2c-QZVPPall with added diffuse functions. Hf to Hg instead have cc-pwCVTZ-PP and cc-pwCVQZ-PP, with core potentials. The valence is correlated, with any shells just under it, and the rest is frozen. It isn't extrapolated to a complete basis.", "thermal_terms": "An ideal gas at 1 bar, of rigid rotors with PBE0-D3(BJ)'s unscaled harmonic vibrations. The entropy of modes under about 100 cm⁻¹ is damped by Grimme's formula. Only one conformer counts, so entropies and free energies of floppy molecules are rough. All the methods share these terms, and the spin–orbit shift.", "charges_and_bond_orders": "Intrinsic charges and spin populations come from the DFT code's own form of intrinsic atomic orbitals, and bond orders are Wiberg–Mayer indices in similar orbitals.", "spin_orbit_coupling": "Only degenerate radicals' first-order lowering is counted, from their PBE0 orbitals, or for a free atom from the DFT code's built-in PBE atom."}, "check_against_measurements": "This reaction counts as unchecked, as the check had too few cases like it. On 20 measured enthalpies of splitting dimers (halides of Li, Na, K, Al, Ga, In, Sn and Fe, and Al2Me6), ωB97M-V is off by a mean of 5 kJ/mol (3.1%), and passes the marks that were set beforehand.", "check_of_the_search": "Of 139 random reactions that were searched again, with 2.5 times the effort and other random starts, 0 of 263 species and 2 of 32 saddles came out over 4 kJ/mol lower. The largest fall in a barrier was 41 kJ/mol (13%). The reaction enthalpies moved by a mean of 0.1 kJ/mol (0.04%). That leaves out 1 whose repeat hadn't ended.", "products_less_reactants": {"enthalpy_at_298_K_kJ_per_mol": {"ωB97M-V": 108.9, "PBE0-D3(BJ)": 102.4, "r²SCAN-D4": 103.3, "ωB97M(2)": 104.1, "CCSD(T)": 105.7}, "agreement": "The 5 values agree on its sign. They span 6 kJ/mol, or 6% of ωB97M-V's.", "its_parts_kJ_per_mol": {"ωB97M-V electronic energy": 113.4, "spin–orbit shift": 0.0, "PBE0-D3(BJ) zero-point energy": -4.3, "heating to 298 K": -0.2}, "PBE0-D3(BJ)_entropy_at_298_K_J_per_mol_K": 194, "ωB97M-V_Gibbs_energy_at_1_bar_kJ_per_mol": {"298 K": 51, "500 K": 10, "700 K": -30}, "D3(BJ)_dispersion's_part_of_PBE0's_value_kJ_per_mol": 23.7}, "ceilings_on_the_rate": {"method": "A rough ceiling, as no path was searched: the equilibrium constant, times the rate at which the two products would rejoin if every collision of hard spheres 5 Å across did so, and at most kT/h. A barrier to rejoining, a change of spin or the need to line up makes the real rate lower, perhaps by powers of ten. It's the forward rate alone, in the high-pressure limit, so a small molecule at a reactor's pressure can be far slower, and a surface far faster. The rates aren't checked against measurements, and an error of 10 kJ/mol changes one 8-fold at 300 °C. The methods share their entropies, whose error can be tenfold too, and isn't in the spread.", "200 °C": {"log10_of_the_rate_per_s": {"ωB97M-V": 7.6, "PBE0-D3(BJ)": 8.4, "r²SCAN-D4": 8.3, "ωB97M(2)": 8.2, "CCSD(T)": 8.0}, "spread_across_methods_in_powers_of_ten": 0.7, "in_ωB97M-V": {"set_by": "the products' parting", "ΔH_kJ_per_mol": 106, "log10_of_the_prefactor_of_exp(−ΔH/RT)_per_s": 19.3}}, "300 °C": {"log10_of_the_rate_per_s": {"ωB97M-V": 9.7, "PBE0-D3(BJ)": 10.3, "r²SCAN-D4": 10.2, "ωB97M(2)": 10.2, "CCSD(T)": 10.0}, "spread_across_methods_in_powers_of_ten": 0.6, "in_ωB97M-V": {"set_by": "the products' parting", "ΔH_kJ_per_mol": 104, "log10_of_the_prefactor_of_exp(−ΔH/RT)_per_s": 19.2}}, "400 °C": {"log10_of_the_rate_per_s": {"ωB97M-V": 11.2, "PBE0-D3(BJ)": 11.7, "r²SCAN-D4": 11.6, "ωB97M(2)": 11.6, "CCSD(T)": 11.4}, "spread_across_methods_in_powers_of_ten": 0.5, "in_ωB97M-V": {"set_by": "the products' parting", "ΔH_kJ_per_mol": 103, "log10_of_the_prefactor_of_exp(−ΔH/RT)_per_s": 19.1}}}, "species": [{"species": "[Ge(OMe)2]2", "name": "dimethoxogermanium dimer", "formula": "C4H12Ge2O4", "spin": "singlet", "starts_relaxed": {"by the learned potential": 64, "by DFT, until clearly higher": 4}, "in_PBE0-D3(BJ)": {"bonds_to_the_centre": [{"ligand": "OMe", "count": 2, "distances_Å": {"Ge–O": 1.793}, "bond_order": 0.88, "relaxed_force_constant_N_per_m": 309, "ligand's_intrinsic_charge_e": -0.44}, {"ligand": "OMe", "count": 2, "binds": "bridging", "distances_Å": {"Ge–O": [1.979, 2.011]}, "sum_of_those_bonds'_orders": 1.01, "ligand's_intrinsic_charge_e": -0.36}], "angles_degrees": {"O–Ge–O": [75, 96, 98]}, "distance_between_the_centres_Å": 3.176, "bond_order_between_the_centres": 0.04, "centre's_charge_e": {"intrinsic": 0.8, "Bader": 1.34}, "dipole_moment_D": 0.02, "highest_filled_level_eV": -6.72, "orbital_gap_eV": 5.63, "zero_point_energy_kJ_per_mol": 442.7, "entropy_at_298_K_J_per_mol_K": 535, "strongest_harmonic_infrared_bands_[cm⁻¹,km/mol]": [[477, 343], [1084, 389], [1116, 366], [3002, 117], [3022, 129]], "atoms_Å": "Ge 0.000 0.000 0.000; C -1.238 -1.874 1.768; O -0.463 -1.614 0.627; H -2.244 -1.443 1.694; H -1.343 -2.955 1.879; H -0.771 -1.477 2.675; C 1.002 1.639 2.295; O -0.113 1.006 1.700; H 1.220 1.188 3.265; H 0.806 2.706 2.430; H 1.882 1.530 1.654; Ge -1.968 1.781 1.744; C -0.716 3.642 -0.029; O -1.497 3.390 1.110; H 0.293 3.219 0.058; H -0.618 4.723 -0.151; H -1.173 3.232 -0.935; C -2.974 0.128 -0.536; O -1.859 0.768 0.048; H -3.212 0.585 -1.499; H -2.767 -0.935 -0.684; H -3.846 0.220 0.119"}}, {"species": "Ge(OMe)2", "name": "dimethoxogermanium", "formula": "C2H6GeO2", "spin": "singlet", "spins_tried": ["singlet", "triplet"], "starts_relaxed": {"by the learned potential": 38, "by DFT, until clearly higher": 3}, "in_PBE0-D3(BJ)": {"bonds_to_the_centre": [{"ligand": "OMe", "count": 1, "distances_Å": {"Ge–O": 1.793}, "bond_order": 0.89, "relaxed_force_constant_N_per_m": 334, "ligand's_intrinsic_charge_e": -0.43}, {"ligand": "OMe", "count": 1, "distances_Å": {"Ge–O": 1.767}, "bond_order": 0.97, "relaxed_force_constant_N_per_m": 370, "ligand's_intrinsic_charge_e": -0.4}], "angles_degrees": {"O–Ge–O": [98]}, "centre's_charge_e": {"intrinsic": 0.82, "Bader": 1.27}, "dipole_moment_D": 1.34, "highest_filled_level_eV": -7.5, "orbital_gap_eV": 5.97, "zero_point_energy_kJ_per_mol": 219.2, "entropy_at_298_K_J_per_mol_K": 364, "strongest_harmonic_infrared_bands_[cm⁻¹,km/mol]": [[592, 146], [1103, 322], [1118, 123], [2993, 86], [3030, 77]], "atoms_Å": "Ge 0.000 0.000 0.000; C 1.408 2.224 -0.931; O 1.161 0.846 -1.073; H 0.822 2.681 -0.122; H 2.467 2.390 -0.715; H 1.162 2.743 -1.861; C 0.976 -2.041 -1.756; O 0.158 -1.621 -0.685; H 0.351 -2.512 -2.519; H 1.525 -1.212 -2.206; H 1.691 -2.785 -1.393"}}], "notes_on_the_results": {"remarks": ["The dimer is bridged by 2 OMe."]}, "run_times": ["search over shapes, conformers and spins, with the learned potential OrbMol-v2, 2 runs (11 to 22 atoms): 52 to 297 s each on 4 vCPUs (AMD EPYC).", "PBE0-D3(BJ) relaxations and vibrations, in the DFT code (22 atoms): 687 s on 8 vCPUs (AMD EPYC).", "single points in four functionals, with PBE0's charges and bond orders, in the DFT code (22 atoms): 223 s on 8 vCPUs (AMD EPYC).", "PBE0-D3(BJ) relaxations and vibrations, in the DFT code (11 atoms): 115 s on 4 vCPUs (AMD EPYC).", "single points in four functionals, with PBE0's charges and bond orders, in the DFT code (11 atoms): 86 s on 4 vCPUs (AMD EPYC).", "CCSD(T) in a triple-zeta basis, and MP2 in a quadruple-zeta one, in the DFT code (22 atoms): 33 s on one H200.", "CCSD(T) in a triple-zeta basis, and MP2 in a quadruple-zeta one, in the DFT code (11 atoms): 29 s on 16 vCPUs (AMD EPYC)."]}